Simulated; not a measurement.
{"formula": "Ni3Pt12Cu", "space_group": "P4/mmm", "property": "relaxed structure and formation energy", "method": {"name": "r²SCAN", "program": "our DFT code", "known_error": "On magnetic metals in our tests, it missed measured formation enthalpies by 0.08 eV per atom and volumes by 2% on average. Its competing phases and elements may have used any of our builds. Put on one zero, their energies agreed within 0.13 meV per atom in nine of ten, but about one magnetic run in fifty ended in another state."}, "notes": ["A learned potential took the relaxation's first steps, and DFT finished it. No distortion of lower symmetry was looked for, except any that an order of spins or orbitals brings, so the crystal may be unstable against one.", "The values with spin–orbit coupling rest on a further run, with no atom moved and the spins started along c. All the others leave it out. In our tests on six compounds, our DFT code and VASP differed by 0.01 eV per atom on average in the coupling's effect on the formation energy.", "The hull is built from a list of measured and predicted phases of these elements, in the same method. Most of those were relaxed by a learned potential and then loosely by DFT, which in a few left the potential's cell as it was.", "In our tests the cohesive energies of 22 transition metals missed by 0.4 eV per atom on average, and a compound carries its elements' errors in proportion.", "The states at the Fermi level are averaged over about 0.1 eV.", "A label such as Ni1 counts that element's sites, in the structure's order.", "The formation energy is relative to ferromagnetic fcc Ni, fcc Pt and fcc Cu.", "Our list of phases has no other structure of this formula, so none was compared.", "r²SCAN can give a metal moments that are too large, or that the real one lacks, and can choose the wrong order."], "structure": {"cell": {"a": 3.857, "c": 15.4}, "sites": [["Ni", "1a", 0, 0, 0], ["Ni", "2g", 0, 0, 0.2494], ["Pt", "1c", 0.5, 0.5, 0], ["Pt", "1d", 0.5, 0.5, 0.5], ["Pt", "2h", 0.5, 0.5, 0.2496], ["Pt", "4i", 0, 0.5, 0.125], ["Pt", "4i", 0, 0.5, 0.374], ["Cu", "1b", 0, 0, 0.5]], "relaxed_in": "r²SCAN", "before_relaxation": {"source": "a calculated one from the Alexandria database", "space_group": "P4/mmm", "cell": {"a": 3.879, "c": 15.617}, "sites": [["Ni", "1a", 0, 0, 0], ["Ni", "2g", 0, 0, 0.2485], ["Pt", "1c", 0.5, 0.5, 0], ["Pt", "1d", 0.5, 0.5, 0.5], ["Pt", "2h", 0.5, 0.5, 0.2495], ["Pt", "4i", 0, 0.5, 0.1246], ["Pt", "4i", 0, 0.5, 0.374], ["Cu", "1b", 0, 0, 0.5]]}}, "values": {"formation_energy_eV_per_atom": -0.099, "energy_above_hull_meV_per_atom": 12, "cohesive_energy_eV_per_atom": 5.48, "band_gap_eV": 0.0, "states_at_fermi_level_per_eV_per_atom": 1.15, "unenhanced_sommerfeld_coefficient_mJ_per_K2_per_mol_of_atoms": 2.71, "density_g_per_cm3": 18.71, "volume_Å3_per_atom": 14.31, "magnetic_order": "antiferromagnetic", "kind_of_order_is_decided_in_this_method": true, "net_moment_μB_per_formula_unit": 0.0, "formation_energy_with_spin_orbit_eV_per_atom": -0.088, "band_gap_with_spin_orbit_eV": 0.0, "states_at_fermi_level_with_spin_orbit_per_eV_per_atom": 1.13, "dimensions_of_bonding": 3, "is_polar": false, "nearest_neighbours_Å": {"Ni–Pt": 2.72, "Pt–Pt": 2.72, "Pt–Cu": 2.73}, "neighbours": {"Ni1 and Ni2": "12 Pt at 2.72 to 2.73 Å [cuboctahedron]", "Pt1, Pt3 and Pt4": "8 Pt at 2.72 to 2.73 Å and 4 Ni at 2.72 to 2.73 Å [cuboctahedron]", "Pt2": "4 Cu at 2.73 Å and 8 Pt at 2.74 Å [cuboctahedron]", "Pt5": "8 Pt (2 at 2.72, 4 at 2.73 and 2 at 2.74 Å), 2 Ni at 2.72 Å and 2 Cu at 2.74 Å [cuboctahedron]", "Cu": "12 Pt (4 at 2.73 and 8 at 2.74 Å) [cuboctahedron]"}, "shortest_distances_of_other_pairs_Å": {"Ni–Ni": 3.84, "Cu–Cu": 3.86, "Ni–Cu": 3.86}, "lowest_mixture_of_other_formulas": [{"formula": "Ni2Pt7", "space_group": "P-31m", "share_of_atoms": 0.562, "formation_energy_eV_per_atom": -0.093, "structure_is_from": "Alexandria"}, {"formula": "Pt3Cu", "space_group": "Cmmm", "share_of_atoms": 0.25, "formation_energy_eV_per_atom": -0.141, "structure_is_from": "Alexandria"}, {"formula": "NiPt2", "space_group": "I4/mmm", "share_of_atoms": 0.188, "formation_energy_eV_per_atom": -0.125, "structure_is_from": "Alexandria"}], "energy_above_that_mixture_meV_per_atom": 12}, "notes_on_the_results": {"notes": ["The relaxed crystal is itself among the listed phases, one from Alexandria."]}, "run_times": {"relaxation_and_ground_state": ["The learned potential PET-OMat, first guess at the structure, which DFT may not use (16 atoms): 11 s on 4 vCPUs (AMD EPYC).", "Our DFT code, r²SCAN single point, 4 runs (16 atoms): from 25 s (36 k-points, spin-polarised) to 89 s (196 k-points, spin-polarised, light settings) on 4 vCPUs (Intel Xeon), summing to 3.6 min.", "Our DFT code, r²SCAN single point, 9 runs (spin-polarised): from 32 s (32 atoms, 100 k-points, light settings) to 95 s (32 atoms, 576 k-points) on 16 vCPUs, summing to 9.4 min.", "Our DFT code, r²SCAN relaxation, 2 runs (spin-polarised): 26 s (16 atoms, 196 k-points, 4 steps) and 5.1 min (32 atoms, 576 k-points, 5 steps) on 16 vCPUs (Intel Xeon).", "Our DFT code, r²SCAN single point, 2 runs (16 atoms, 196 k-points, spin-polarised, light settings): 4.3 to 6.1 min each on 4 vCPUs (Intel Xeon).", "Our DFT code, r²SCAN single point, 5 runs (spin-polarised): from 59 s (32 atoms, 100 k-points, light settings) to 2.4 min (16 atoms, 864 k-points) on 16 vCPUs (Intel Xeon), summing to 6.8 min.", "Our DFT code, r²SCAN single point with band energies (32 atoms, 576 k-points, bands at 65 k-points, spin-polarised): 4.4 min on 16 vCPUs (Intel Xeon).", "Our DFT code, r²SCAN single point with density of states (32 atoms, 49 k-points, 392-point k-mesh for the density of states, spin-polarised): 66 s on 16 vCPUs (Intel Xeon).", "Our DFT code, r²SCAN+SOC single point with density of states (32 atoms, 49 k-points, 392-point k-mesh for the density of states): 6.2 min on 16 vCPUs (Intel Xeon).", "Together these used 9.8 vCPU-hours."]}}